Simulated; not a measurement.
{"formula": "TiS3", "space_group": "P2_1/m", "property": "relaxed structure and ground state", "method": {"name": "BEEF-vdW", "program": "VASP 6.6.1", "in_general": "The crystal is relaxed with density functional theory in VASP, a plane-wave PAW code, using BEEF-vdW, a nonlocal van der Waals functional that was trained on molecules, solids and surfaces, with spin. DFT starts from a learned potential's guess (PET-MAD or PET-OMat) where that lies near the starting structure, and from the starting structure too where the guess goes far. A few collinear magnetic orders are tried wherever a moment survives, and the relaxation keeps the starting symmetry unless such an order lowers it. All this is at 0 K, for perfectly ordered crystals, without zero-point energy, spin–orbit coupling or a Hubbard U. VASP gives the energies, forces and stresses, and our own optimiser moves the atoms and the cell, with the stress corrected for the finite cutoff."}, "structure": {"cell": {"a": 5.086, "b": 3.427, "c": 9.273, "beta": 96.78}, "sites": [["Ti", "2e", 0.219, 0.25, 0.3549], ["S", "2e", 0.0179, 0.25, 0.8084], ["S", "2e", 0.6171, 0.25, 0.81], ["S", "2e", 0.7395, 0.25, 0.4524]], "relaxed_in": "BEEF-vdW", "starting_structure": "a measured one from the Crystallography Open Database", "before_relaxation": {"space_group": "P2_1/m", "cell": {"a": 4.948, "b": 3.379, "c": 8.748, "beta": 97.62}, "sites": [["Ti", "2e", 0.2128, 0.25, 0.349], ["S", "2e", 0.0386, 0.25, 0.8236], ["S", "2e", 0.6117, 0.25, 0.827], ["S", "2e", 0.7399, 0.25, 0.4486]]}}, "values": {"volume_Å3_per_atom": 20.06, "density_g_per_cm3": 2.98, "formation_energy_eV_per_atom": -0.976, "band_gap_eV": 0.33, "least_direct_gap_eV": 0.34, "magnetic_order": "none"}, "measured": ["Measured at 293 K: a = 4.948 Å, b = 3.379 Å, c = 8.748 Å and β = 97.62° (Lipatov et al., Nanoscale, 2015; COD 1520546). The relaxed volume is 10.7% larger. In the measured cell, the relaxed fractional coordinates put every atom within 0.16 Å of its measured place."], "notes_on_the_results": {"notes": ["Relaxed TiS₃: space group P2_1/m, 8 atoms in the primitive cell, 20.06 Å³ per atom, 2.98 g/cm³", "Neighbours: Ti has 8 S at 2.47 to 2.70 Å. S1 has 1 S at 2.04 Å and 2 Ti at 2.50 Å. S2 has 1 S at 2.04 Å and 2 Ti at 2.50 Å. S3 has 4 Ti (2 at 2.47, 1 at 2.69 and 1 at 2.70 Å). The shortest Ti–Ti distance is 3.43 Å.", "The strongest bonds, judged by their lengths, form layers, and the shortest contact between those is S–S at 3.97 Å.", "Formation energy: −0.976 eV per atom, from hcp Ti (space group P6_3/mmc) and orthorhombic S₈ (space group Fddd).", "Magnetism: no moments. No lower state came from starting with parallel or opposed spins.", "Band gap (BEEF-vdW): 0.33 eV, indirect, from Γ to the zone-boundary point k = (0, 0, 0.5). The least direct gap is 0.34 eV, at the zone-boundary point k = (0, 0, 0.5). Here k is in the reciprocal axes of the conventional cell."]}, "run_times": {"this_calculation": ["VASP, BEEF-vdW single point, 4 runs (8 atoms): from 40 s (36 k-points, spin-polarised, light settings) to 75 s (144 k-points) on 16 vCPUs, summing to 3.5 min.", "The learned potential PET-OMat, finite-difference Hessian to precondition DFT's relaxation, 2 runs (8 atoms): 10 to 11 s each on 4 vCPUs (AMD EPYC).", "VASP, BEEF-vdW relaxation, 2 runs (8 atoms): 2.7 min (140 k-points, 3 steps) and 4.0 min (60 k-points, 5 steps) on 16 vCPUs (AMD EPYC).", "VASP, BEEF-vdW single point with band energies (8 atoms, 140 k-points, bands at 235 k-points): 2.4 min on 16 vCPUs (Intel Xeon).", "Together these used 3.4 vCPU-hours."]}}